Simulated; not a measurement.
{"formula": "Bi2Te3", "space_group": "Pnma", "property": "spin–orbit splittings at the band edges", "method": {"name": "r²SCAN with spin–orbit coupling", "program": "dft", "known_error": "In our tests on 11 semiconductors with no atom heavier than tellurium, r²SCAN's split-off energies were typically 5% under the measured ones (in Carrier and Wei, arXiv:cond-mat/0403409), while its gaps are usually too narrow, and its spin splittings have had only one test against measurement (Sakano et al., arXiv:1205.3005)."}, "notes": ["The bands, and so the gap, were made self-consistent with spin–orbit coupling, with no atom moved.", "The crystal has an inversion, which with time reversal keeps every level twofold, so no band's spins are split.", "Coordinates of k are in the reciprocal axes of the conventional cell.", "The remaining notes are on the crystal's structure and ground state.", "The ground state's band edges weren't searched for again with spin–orbit coupling, so its gap with that may be too wide. The ground state's two gaps alone don't show whether spin–orbit coupling has inverted the bands.", "Without spin–orbit coupling, the gap in r²SCAN+rVV10 of a compound of Pb, Bi or Po can be far wider than the real one, as it is in PbTe and Bi₂Te₃.", "With spin–orbit coupling a gap in r²SCAN+rVV10 is usually too narrow, unless the bands are inverted, so it needn't be nearer the real one than the gap without."], "caution": "Some of these results are doubtful; see the notes after them.", "structure": {"cell": {"a": 13.095, "b": 4.35, "c": 12.324}, "sites": [["Bi", "4c", 0.0192, 0.25, 0.1681], ["Bi", "4c", 0.3538, 0.25, 0.9572], ["Te", "4c", 0.0574, 0.25, 0.6391], ["Te", "4c", 0.2156, 0.25, 0.3006], ["Te", "4c", 0.3706, 0.25, 0.5469]], "relaxed_in": "r²SCAN+rVV10", "starting_structure": "a guess, made by putting other elements into another crystal's structure, and relaxing or resizing it with learned potentials"}, "values": {"r²SCAN_gap_without_the_coupling_eV": 0.74, "r²SCAN_gap_with_the_coupling_eV": 0.25, "valence_top_at": "near k = (0, 0.04, 0.08)", "conduction_bottom_at": "near k = (0, 0.12, 0)", "valence_spin_splitting_meV": 0, "valence_spin_splitting_coefficient_α_eV_Å": 0, "conduction_spin_splitting_meV": 0, "conduction_spin_splitting_coefficient_α_eV_Å": 0}, "measured": ["Measured on Bi2Te3 (tellurobismuthite, R-3m): band gap 0.15 eV.", "Measured on Bi2Te3 (phase not stated): band gap 0.15 eV (approximate value).", "Measured on Bi2Te3 (rhombohedral tetradymite, R-3m): band gap 0.13 eV (earlier experiments)."], "ground_state": {"method": "r²SCAN+rVV10", "program": "dft", "energy_above_hull_meV_per_atom": 48, "magnetic_order": "none"}, "notes_on_the_results": {"notes": ["In so narrow a gap the coupling may have inverted the bands, which this calculation doesn't check.", "Without the coupling, neither edge is a threefold level that lies clear of the other bands, so no split-off energy is given.", "The remaining notes are on the crystal's structure and ground state.", "The crystal lies 48 meV per atom above another structure of this formula, a measured one (COD 9012064) in space group R-3m."]}, "run_times": {"this_property": ["r²SCAN single point (20 atoms, 12 k-points): 27 s on 4 vCPUs (Intel Xeon).", "r²SCAN single point (20 atoms, 81 k-points): 8 s on 16 vCPUs (AMD EPYC).", "r²SCAN single point with band energies, 3 runs (20 atoms, 32 k-points): from 13 s (bands at 40 k-points) to 51 s (bands at 72 k-points) on 16 vCPUs, summing to 77 s.", "r²SCAN single point with band energies (20 atoms, 32 k-points, bands at 7 k-points): 50 s on 4 vCPUs (Intel Xeon).", "r²SCAN+SOC single point with band energies (20 atoms, 24 k-points, with a search for the band edges over many further k-points): 23 s on 16 vCPUs (AMD EPYC).", "Together these used 34 vCPU-minutes."]}}